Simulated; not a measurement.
{"series": "The residual resistivity of amorphous Rh–Al", "what_changes": "the share of Al", "about": "These values are gathered from the members' own records, and the series may have further members that aren't given here. A pair of members is compared in the methods that have both. The methods disagree on it if two put it in opposite orders, each by more than any stated margin, and it's otherwise too close to tell if one is within that margin. Signs are counted likewise. A percentage is null where the mean size is within the margin. Agreement between methods doesn't show that they're right.", "quantities": [{"quantity": "the residual resistivity, in µΩ·cm", "methods_and_checks": ["The Kubo–Greenwood formula on plane-wave DFT in VASP, with our own extrapolation from an added scattering rate η to none, in three glasses of about 140 atoms that a learned potential quenched, with their atoms at rest after relaxations by a learned potential and then PBEsol. The cells' scatter leaves a value unsure by several per cent or more, in all the methods alike, so close members' order is unsure. We haven't tested the size of the glass's cell, or the speed of its quench. This method missed its lab check on glasses. r²SCAN (or PBEsol, for one with moments) was off by a factor of 1.5 on average, where our limit for passing is 1.35, against the measured resistivities of 14 amorphous alloys of transition metals with Si, Al or N. It was too low for 12 of them, and sevenfold too low for the richest in Si. It also put two of Ti with Si in the wrong order, among three pairs that differ only in composition. All were of two elements, only one had N, and none had Cu, Ru, Rh, Ir, B, C, O or two transition metals."], "members": [{"member": "20.0 at.% Al", "note": "A glass has some crystalline order, by its bonds' orientations or its Bragg peaks.", "r²SCAN": 95.9, "PBEsol": 94.5, "LDA": 94.1}, {"member": "35.0 at.% Al", "r²SCAN": 138.0, "PBEsol": 135.0, "LDA": 134.0}, {"member": "50.0 at.% Al", "note": "A glass began to crystallise in its first quench, and was cooled again faster.", "r²SCAN": 179.0, "PBEsol": 175.0, "LDA": 173.0}, {"member": "65.0 at.% Al", "r²SCAN": 215.0, "PBEsol": 205.0, "LDA": 204.0}, {"member": "80.0 at.% Al", "r²SCAN": 137.0, "PBEsol": 129.0, "LDA": 128.0}], "agreement": {"margin": 10.0, "all methods": {"on_each_member's_sign": {"agree": 5, "disagree": 0}, "on_each_pair's_order": {"agree": 9, "disagree": 0, "too_close_to_tell": 1}}, "PBEsol against r²SCAN": {"on_each_member's_sign": {"agree": 5, "disagree": 0}, "on_each_pair's_order": {"agree": 9, "disagree": 0, "too_close_to_tell": 1}, "mean_difference": -5.28, "mean_absolute_difference_as_percent_of_the_mean_size": 3.5, "mean_absolute_difference_in_changes_between_members_as_percent_of_their_mean_size": 7.9}, "LDA against r²SCAN": {"on_each_member's_sign": {"agree": 5, "disagree": 0}, "on_each_pair's_order": {"agree": 9, "disagree": 0, "too_close_to_tell": 1}, "mean_difference": -6.36, "mean_absolute_difference_as_percent_of_the_mean_size": 4.2, "mean_absolute_difference_in_changes_between_members_as_percent_of_their_mean_size": 8.4}}}]}